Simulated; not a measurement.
{"formula": "SrIn2PaCl8", "space_group": "Pmmm", "property": "relaxed structure and formation energy", "method": {"name": "r²SCAN+rVV10", "program": "dft", "known_error": "On compounds of Pa to Cm in our tests, with or without rVV10, it missed over 50 measured formation enthalpies by 0.07 to 0.08 eV per atom and 147 volumes by 2.2% on average. Its competing phases and elements may have used any of our builds. Put on one zero, their energies agreed within 0.13 meV per atom in nine of ten, but about one magnetic run in fifty ended in another state."}, "notes": ["The values with spin–orbit coupling rest on a further run, with no atom moved and the spins started along c. All the others leave it out. With Pa to Cm we haven't tested the coupling's effect on the formation energy against measurement, and it can differ much between functionals and between programs.", "The hull is built from a list of measured and predicted phases of these elements, in the same method. Most of those were relaxed by a learned potential and then loosely by DFT, which in a few left the potential's cell as it was.", "In our tests the cohesive energies of Th to Cm missed by up to 1 eV per atom.", "A label such as Cl1 counts that element's sites, in the structure's order.", "Our list of phases has no other structure of this formula, so none was compared.", "Few compounds of Pa have been made, so a missing competing phase is likelier than usual.", "A partly filled 5f shell has several states in r²SCAN, and a calculation can end in one that is up to 0.1 eV per atom above the lowest, with another gap and another ranking of the magnetic orders. An order of the 5f electrons can distort a crystal far more here than it really does: in our tests it strained a cubic one by 3.5%.", "The moments on protactinium are the spins alone, without the orbital moment, which opposes the spin and is usually as large or larger. The real moments on protactinium, and their order, may be quite different, or they may vanish.", "Protactinium has no stable isotope, so this crystal is radioactive.", "Its gap is called direct or indirect in the zone of the magnetic cell, which is twice as large as the crystal's primitive cell and folds its bands. r²SCAN puts the filled 5f levels of protactinium too high and the empty ones too low, so the real gap may be much wider than r²SCAN's, as it was by 1.5 to 2 eV in our tests of three dioxides.", "With spin–orbit coupling a gap in r²SCAN+rVV10 is usually too narrow, so it needn't be nearer the real one than the gap without.", "r²SCAN+rVV10 can choose the wrong magnetic order, or give one to a crystal that really has none."], "values": {"formation_energy_eV_per_atom": -1.974, "energy_above_hull_meV_per_atom": 53, "cohesive_energy_eV_per_atom": 4.02, "band_gap_eV": 0.89, "gap_is_direct": true, "least_direct_gap_eV": 0.89, "density_g_per_cm3": 3.98, "volume_Å3_per_atom": 28.9, "magnetic_order": "antiferromagnetic", "kind_of_order_is_decided_in_this_method": null, "net_moment_μB_per_formula_unit": 0.0, "formation_energy_with_spin_orbit_eV_per_atom": -1.968, "band_gap_with_spin_orbit_eV": 0.76, "dimensions_of_bonding": 3, "is_polar": false, "nearest_neighbours_Å": {"Pa–Cl": 2.74, "Sr–Cl": 2.99, "In–Cl": 3.04}, "neighbours": {"Sr": "8 Cl (4 at 2.99 and 4 at 3.09 Å) [SrCl₈ cube]", "In": "8 Cl (2 at 3.04, 4 at 3.21 and 2 at 3.32 Å) [distorted InCl₈ cube]", "Pa": "8 Cl (4 at 2.74 and 4 at 2.87 Å) [PaCl₈ cube]", "Cl1": "2 Sr at 2.99 Å and 2 In at 3.04 Å", "Cl2": "2 Pa at 2.87 Å (115° apart) and 2 In at 3.32 Å", "Cl3": "1 Pa at 2.74 Å, 1 Sr at 3.09 Å and 2 In at 3.21 Å"}, "lowest_mixture_of_other_formulas": [{"formula": "PaCl4", "space_group": "I4_1/a", "share_of_atoms": 0.417, "formation_energy_eV_per_atom": -2.297, "structure_is_by_analogy": true}, {"formula": "In7Cl9", "space_group": "Pa-3", "share_of_atoms": 0.296, "formation_energy_eV_per_atom": -1.137, "structure_is_from": "the Materials Project"}, {"formula": "SrCl2", "space_group": "Pnma", "share_of_atoms": 0.25, "formation_energy_eV_per_atom": -2.932, "structure_is_by_analogy": true}, {"formula": "In", "share_of_atoms": 0.037}], "energy_above_that_mixture_meV_per_atom": 53}, "structure": {"cell": {"a": 4.846, "b": 7.435, "c": 9.627}, "sites": [["Sr", "1a", 0, 0, 0], ["In", "2t", 0.5, 0.5, 0.2405], ["Pa", "1c", 0, 0, 0.5], ["Cl", "2o", 0.5, 0.2361, 0], ["Cl", "2p", 0.5, 0.2067, 0.5], ["Cl", "4u", 0, 0.2204, 0.2723]], "relaxed_in": "r²SCAN+rVV10", "before_relaxation": {"source": "a calculated one from the Alexandria database", "space_group": "P2/m", "cell": {"a": 7.007, "b": 8.801, "c": 7.23, "beta": 93.77}, "sites": [["Sr", "1a", 0, 0, 0], ["In", "2l", 0.5, 0.2421, 0.5], ["Pa", "1b", 0, 0.5, 0], ["Cl", "2m", 0.3301, 0, 0.2593], ["Cl", "2n", 0.3228, 0.5, 0.1998], ["Cl", "4o", 0.1293, 0.2716, 0.7925]]}}, "notes_on_the_results": {"notes": ["DFT reaches this structure both by itself and after a learned potential has taken the relaxation's first steps. No distortion of lower symmetry was looked for, except any that an order of spins or orbitals brings, so the crystal may be unstable against one.", "The crystal's relaxation began in space group P2/m with 12 atoms in the primitive cell, and ended within 0.03 Å of the higher symmetry of space group Pmmm.", "Through its 8 Cl, Sr shares edges with 2 Sr, 8 In and 2 Pa. Through its 8 Cl, In shares edges with 4 Sr, 4 In and 4 Pa. Through its 8 Cl, Pa shares edges with 2 Sr, 8 In and 2 Pa.", "The crystal's strongest bonds, judged by their lengths, formed layers before its relaxation, and now form a three-dimensional network. A bond that joins them, Pa–Cl, has shortened from 5.05 to 2.87 Å.", "The formation energy is relative to fcc Sr (ferromagnetic in r²SCAN+rVV10, unlike the real metal; the moments lower that metal by about 8 meV per Sr atom), fcc In, tetragonal Pa and Cl₂ molecules.", "The PaCl₄ in the mixture lies 2 meV per atom below a measured form, which is in space group I4_1/amd (COD 4031206).", "The SrCl₂ in the mixture lies 9 meV per atom below a measured form, which is in space group Fm-3m (COD 1541509).", "A run with spin–orbit coupling can settle in several states, so it was started both afresh and from the saved density of a run without the coupling. The start from the density gives the values with the coupling, since it ended 78 meV per Pa atom below the fresh start, which had a gap of 0.54 eV. These starts can't rule out a still lower state. Each run that read the density was on the DFT code, and its time includes a repeat of the run that saved it.", "The runs that ranked the magnetic orders may have filled the f orbitals differently. Another order may be as low or lower, so the one that is given isn't established."]}, "run_times": {"relaxation_and_ground_state": ["The learned potential PET-MAD, first guess at the structure, which DFT may not use (12 atoms): 14 s on 4 vCPUs (Intel Xeon).", "r²SCAN+rVV10 single point, 6 runs (12 atoms): from 12 s (48 k-points, light settings) to 29 s (24 k-points, spin-polarised) on 4 vCPUs (Intel Xeon), summing to 2.1 min.", "r²SCAN+rVV10 single point, 19 runs (spin-polarised): from 7 s (12 atoms, 72 k-points, light settings) to 22 s (12 atoms, 128 k-points) on 16 vCPUs, summing to 4.4 min.", "r²SCAN+rVV10 relaxation, 9 runs (spin-polarised): from 8 s (12 atoms, 36 k-points, 2 steps) to 60 s (24 atoms, 36 k-points, 2 steps) on 16 vCPUs (Intel Xeon), summing to 4.3 min.", "r²SCAN+rVV10 single point with band energies, 3 runs (24 atoms, spin-polarised): from 27 s (16 k-points, bands at 13 k-points) to 85 s (75 k-points, bands at 73 k-points) on 16 vCPUs (Intel Xeon), summing to 3.1 min.", "r²SCAN+rVV10+SOC single point with band energies, 2 runs (24 atoms, 16 k-points): 2.4 min (bands at 13 k-points) and 2.5 min (with a search for the band edges over many further k-points) on 16 vCPUs (Intel Xeon).", "r²SCAN+rVV10+SOC single point with band energies, 2 runs (24 atoms, 16 k-points): 5.8 min (bands at 13 k-points) and 52 min (with a search for the band edges over many further k-points) on 16 vCPUs (Intel Xeon).", "Together these used 20 vCPU-hours."]}}